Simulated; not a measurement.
{"formula": "Ta6FeRu5", "space_group": "Immm", "property": "orbital make-up of the electronic states", "method": {"name": "r²SCAN, with Löwdin's projections of the states", "program": "our DFT code", "known_error": "In our tests on 61 crystals, our DFT code and VASP agreed within 0.05 eV on a centre and 1 point on a share nine times in ten, but another choice of orbitals often changes a share by 10 to 60% of itself, and typically moves a centre by 0.1 eV, or by 0.3 for an early metal's d and 0.7 for a metal's p."}, "notes": ["Our DFT code projects the states on free atoms' orbitals, made orthogonal by Löwdin's method, and our own script averages over energy, so counts and shares are approximate.", "A shell's centre is the mean energy of the middle 80% of its filled states, over all its element's atoms, and its marks are the means around their 10% and 90% points. Its count includes its share of the bonds, so a formally empty shell has one too.", "Energies are from the Fermi level, and states are counted down to −12 eV, or −17 for Ta 5d. A shell may have gaps between its marks, so its centre is a mean and needn't be a level. Weight in a distant band can pull a mark far out, and the centre too.", "Densities of states are of both spins, and are converged to about 5%, except beside narrow peaks and in dips. Those at the Fermi level are averaged over about 0.1 eV, so beside a steep edge they take in its tail.", "The rest of the states lies in shells that aren't named, such as most elements' outer s, or in no orbital, as between the atoms. Most metals' empty p shells aren't projected on, so their neighbours' counts and shares take in part of that weight.", "These states are calculated without spin–orbit coupling, which would split Ta 5d.", "The remaining notes are on the crystal's structure and ground state.", "r²SCAN puts the magnetic metals Cr, Fe and Co too low in energy beside many of their compounds, so one that has been made can seem unstable, most of all where that element is among its competing phases.", "r²SCAN can give a metal moments that are too large, or that the real one lacks, and can choose the wrong order."], "caution": "The crystal's structure or ground state is in some doubt; see the notes after the results.", "values": {"filled_shells": {"Ta 5d": {"electrons_per_atom": 3.8, "centre_eV": -3.49, "lower_mark_eV": -5.6, "upper_mark_eV": -0.8}, "Fe 3d": {"electrons_per_atom": 6.8, "centre_eV": -2.61, "lower_mark_eV": -4.5, "upper_mark_eV": -1.1}, "Ru 4d": {"electrons_per_atom": 7.3, "centre_eV": -3.68, "lower_mark_eV": -5.5, "upper_mark_eV": -1.8}}, "states_at_the_fermi_level_per_eV_per_atom": 0.74, "mean_states_per_eV_per_atom_in_ranges_from_the_fermi_level": {"−1.5 to 0 eV": 0.46, "−0.3 to 0 eV": 0.6, "0 to 0.3 eV": 1.0, "0 to 1.5 eV": 1.3}, "shares_at_the_fermi_level_percent": {"Ta 5d": 54, "Ru 4d": 36, "Fe 3d": 3, "the rest": 8}, "states_at_the_fermi_level_per_eV_per_atom_of_its_element": {"Ta 5d": 0.79, "Fe 3d": 0.28, "Ru 4d": 0.63}}, "structure": {"cell": {"a": 4.422, "b": 6.297, "c": 13.377}, "sites": [["Ta", "4g", 0, 0.2382, 0], ["Ta", "8l", 0, 0.2566, 0.3383], ["Fe", "2b", 0, 0.5, 0.5], ["Ru", "2c", 0.5, 0.5, 0], ["Ru", "4i", 0, 0, 0.1766], ["Ru", "4j", 0.5, 0, 0.3354]], "relaxed_in": "r²SCAN", "starting_structure": "a calculated one from the Alexandria database"}, "ground_state": {"method": "r²SCAN", "program": "our DFT code", "energy_above_hull_meV_per_atom": 51, "magnetic_order": "antiferromagnetic", "kind_of_order_is_decided_in_this_method": false}, "notes_on_the_results": {"notes": ["Within 1.5 eV of the Fermi level the density of states, per eV and atom and averaged over about 0.1 eV, is highest (1.47) at +0.45 eV. Within 1.5 eV of the Fermi level it is lowest (0.34) at −1.10 eV.", "The remaining notes are on the crystal's structure and ground state.", "The magnetic order is undecided, since the lowest states are too close to rank with confidence."]}, "run_times": {"this_property": ["Our DFT code, r²SCAN single point with density of states (24 atoms, 144 k-points, 825-point k-mesh for the density of states, spin-polarised): 1.9 min on 16 vCPUs (AMD EPYC)."]}}